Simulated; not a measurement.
{"subject": "A step of wet etching: the Ge–O bond of Ge(OH)₃–OGe(OH)₃, attacked in water by H₃O⁺ (hydrolysis), with 3 further water molecules", "context": "The cluster is a free molecule that stands for one site of GeO₂, with no lattice to hold it. The etchant is met in acid baths. Clusters and etchants are crossed systematically, so this needn't be a workable etch, and one step's rate isn't a film's etch rate.", "cluster_smiles": "[OH][Ge]([OH])([OH])[O:2][Ge:1]([OH])([OH])[OH]", "etchant_smiles": "[OH3+:3]", "numbered_atoms": "1 is the centre, 2 leaves it, and 3 or an atom like it attacks. Protons on N, O, S and halogens are free to move, so the names are of the starting forms.", "total_charge": 1, "method": {"search": "A learned potential (OrbMol-v2), with a correction for the solvent that we fitted to DFT, searched at random for the complexes, intermediates and saddles, with protons passing directly or by way of the other molecules. It kept only paths on which the named etchant breaks the named bond, though a water may bind the centre too, and which leave the cluster's other bonds whole. So an attack by another of the molecules, on another bond or on a capping group may be faster. Most of that search ran on a quicker network that we taught to copy the potential, which then refined the lowest. All structures are closed shells, so no path by way of radicals, or of the solid's own electrons and holes, was searched.", "structures_and_vibrations": "B3LYP-D4 in PySCF, in a C-PCM continuum of water with SMD's radii (but at least 2 Å for metals), then converged the lowest candidates, followed each saddle downhill to both its ends by relaxations in short steps, and gave the vibrations, by differences of its forces. Its basis is def2-SVP on H to F, and def2-TZVP on heavier atoms without the main groups' f functions, with diffuse functions on N, chalcogens and halogens. Every structure, vibration and energy here is from DFT or beyond. ", "energies": "Final energies are single points by PySCF, in the def2-TZVPD basis with density fitting, in SMD's continuum of water at 25 °C, with SMD18's radii for Br and I and at least 2 Å for each metal. Elements past Kr have def2's scalar-relativistic core potentials, and there is no other relativity, no spin–orbit coupling and no counterpoise correction. The second continuum is C-PCM, with 1.2 times the van der Waals radii (1.32 Å for H, and at least 2.4 Å for metals) and no surface tensions. The values in a vacuum are on the same structures. There most ions with two or more negative charges don't bind their last electrons, which only the basis holds in. CCSD(T) is a composite estimate of its basis limit in a vacuum, with ωB97M-V's solvation energy added: Hartree–Fock in quadruple zeta, MP2's correlation extrapolated from triple and quadruple zeta (both by PySCF), and Psi4's DLPNO-CCSD(T) less its local MP2 in triple zeta, with its normal cut-offs, but for a tight one on pairs and looser ones on triples. The bases are jun-cc-pV(n+d)Z for H, B to F and Al to Cl, cc-pwCVnZ for the d block, and aug-cc-pwCVnZ less its highest diffuse shell for the heavier p block, with core potentials from Cu on. The d block's outer cores and the heavier p block's d shells are correlated, and other cores are frozen. On 14 small reactions of ours, the local approximation was 0.014 eV (0.6% of their mean size) from canonical CCSD(T) on average, and at most 0.04 eV (3%), and bound every complex a little too weakly.", "charges_and_bond_orders": "Charges, Wiberg's bond orders (both in intrinsic atomic orbitals) and frontier levels are ωB97M-V's in SMD. Atoms are numbered by their lines in that point's own structure, and angles are in degrees.", "free_energies": "A free energy adds to each method's energy the zero-point and thermal terms of a rigid rotor and harmonic oscillator, with Grimme's free-rotor entropy for soft modes, at 1 mol/L. Each state is the lowest arrangement that was found for it, with no symmetry number or entropy of conformers, so values are for one bond. Changes of conformer and of hydrogen bonds, the moves of protons away from an intermediate's centre or within the reactants' and products' complexes, and a metal's uptake of water are all taken to be fast.", "barriers_and_rates": "The barrier is the largest rise in free energy along the path, from the separate reactants, their complex, or any intermediate that is reached before that rise's top. B3LYP-D4, with estimated thermal terms, judges which minima off the path are so reached. But where such a minimum seemed deep enough to raise the barrier, and its way in lay within about 30 kJ/mol of that top, ωB97M-V at 25 °C settles it for all methods. Every method's barrier is along the path that is lowest by ωB97M-V, which needn't be its own lowest. Rates are Eyring's, with no tunnelling or recrossing. The continuum is that of pure water at 25 °C at every temperature, which is a rough stand-in for a hot or concentrated bath, and its own entropy is counted in the energy. Bringing molecules together costs a gas's entropy here, so a barrier from the separate reactants probably grows too fast with temperature, by roughly 15 kJ/mol in 100 K, and these rates give no reliable activation energy."}, "known_errors": "These calculations missed their check against measurements, in every method. On 31 measured rates of molecules in water, ωB97M-V's barriers are 13 kJ/mol (17%) off on average, which is over a hundredfold in rate. It orders 49 of 53 clearly different pairs of molecules' rates rightly, but its differences are about as far off as the measured ones are large. Against 19 etch rates of Si, Ge and their compounds, each taken as one site's barrier, it's 27 kJ/mol (30%) off, and orders only 16 of 21 clear pairs rightly, so it doesn't predict selectivities. Its 22 activation energies are 30 kJ/mol (51%) too low on average. No molecule tested an oxidation, fluoride's attack on Si, or any bond of Si or Ge but Si–O, and nothing tested HfO₂, ZrO₂, a low-k film or any III–V compound but AlN. H₃O⁺ has to stay beside the bond, and one of its own few waters attacks, so its barrier is probably higher than in a bath. Water's own path also runs in such a bath, so a barrier above water's doesn't mean that this etchant slows the step. In our own tests, three new searches in place of the one, with an earlier and less thorough way of following them up, moved 102 barriers by 4 kJ/mol (6%) on average, 13 of them by over 10, and by at most 26. Converging and vibrating the structures again in a triple-zeta basis on every atom moved 21 smaller cases' barriers by 1.2 kJ/mol (1.4%) on average, and by at most 4. The forces leave out the grid's response. Adding it, on a finer grid, moved 34 structures' free energies by 0.3 kJ/mol on average (0.4% of a typical barrier), and by at most 3.", "separate_reactants": {"about": "The zero of every level is the cluster alone at 1 mol/L, and the etchant together with its waters at 1 mol/L, each in the continuum.", "cluster": {"centre": "Ge6", "centre's_charge": 1.8, "centre's_neighbours": [{"atoms": "Ge6–O5", "group": "O(Ge), which leaves", "length_ang": 1.78, "bond_order": 0.73, "charge": -0.94, "hydrogen_bonds_accepted": 0}, {"atoms": "Ge6–O7", "group": "OH", "length_ang": 1.769, "bond_order": 0.79, "charge": -0.87, "hydrogen_bonds_accepted": 0, "angle_from_the_leaving_atom": 110}, {"atoms": "Ge6–O8", "group": "OH", "length_ang": 1.774, "bond_order": 0.78, "charge": -0.88, "hydrogen_bonds_accepted": 0, "angle_from_the_leaving_atom": 110}, {"atoms": "Ge6–O9", "group": "OH", "length_ang": 1.768, "bond_order": 0.79, "charge": -0.87, "hydrogen_bonds_accepted": 0, "angle_from_the_leaving_atom": 111}], "highest_filled_eV": -11.494, "lowest_empty_eV": 0.254}, "etchant_with_its_waters": {"molecules": "H₃O⁺ + 3 H₂O", "highest_filled_eV": -12.24, "imaginary_modes_counted_as_real_per_cm": ["30i"]}}, "mechanism": "associative: the centre takes a new group, and the bond breaks afterwards", "lowest_path_found": [{"point": "the reactants' complex", "molecules": "Ge₂H₆O₇ + H₃O⁺ + 3 H₂O", "energy_without_thermal_terms_by_ωB97M-V_kJ_per_mol": -60.4, "centre": "Ge6", "centre's_charge": 1.8, "centre's_neighbours": [{"atoms": "Ge6–O5", "group": "O(Ge), which leaves", "length_ang": 1.773, "bond_order": 0.73, "charge": -0.93, "hydrogen_bonds_accepted": 0}, {"atoms": "Ge6–O7", "group": "OH", "length_ang": 1.766, "bond_order": 0.8, "charge": -0.86, "hydrogen_bonds_accepted": 0, "angle_from_the_leaving_atom": 109}, {"atoms": "Ge6–O8", "group": "OH", "length_ang": 1.786, "bond_order": 0.73, "charge": -0.83, "hydrogen_bonds_accepted": 1, "angle_from_the_leaving_atom": 110}, {"atoms": "Ge6–O9", "group": "OH", "length_ang": 1.76, "bond_order": 0.81, "charge": -0.87, "hydrogen_bonds_accepted": 0, "angle_from_the_leaving_atom": 113}]}, {"point": "saddle 1", "what": "Between the two ends of its descents, Ge6–O12 forms.", "unstable_mode_per_cm": "78i", "that_mode_mostly_changes": ["Ge6–O12"], "free_energy_at_25_C_kJ_per_mol": {"ωB97M-V": 35.3, "PBE0-D3(BJ)": 34.0, "r²SCAN-D4": 29.6, "LC-ωPBE-D3(BJ)": 40.6, "ωB97M-V in C-PCM": 43.8}, "energy_without_thermal_terms_by_ωB97M-V_kJ_per_mol": -39.4, "note": "By ωB97M-V, with the thermal terms, it lies under a neighbouring minimum, and so is no barrier from that side.", "centre": "Ge6", "centre's_charge": 1.78, "centre's_neighbours": [{"atoms": "Ge6–O5", "group": "O(Ge), which leaves", "length_ang": 1.774, "bond_order": 0.74, "charge": -0.93, "hydrogen_bonds_accepted": 0}, {"atoms": "Ge6–O7", "group": "OH", "length_ang": 1.776, "bond_order": 0.76, "charge": -0.83, "hydrogen_bonds_accepted": 1, "angle_from_the_leaving_atom": 103}, {"atoms": "Ge6–O8", "group": "OH", "length_ang": 1.796, "bond_order": 0.71, "charge": -0.82, "hydrogen_bonds_accepted": 2, "angle_from_the_leaving_atom": 104}, {"atoms": "Ge6–O9", "group": "OH", "length_ang": 1.768, "bond_order": 0.8, "charge": -0.85, "hydrogen_bonds_accepted": 0, "angle_from_the_leaving_atom": 107}, {"atoms": "Ge6–O12", "group": "OH₂", "length_ang": 2.749, "bond_order": 0.08, "charge": -0.76, "hydrogen_bonds_accepted": 0, "angle_from_the_leaving_atom": 176}], "other_imaginary_modes_counted_as_real_per_cm": ["37i"]}, {"point": "intermediate 1", "what": "an adduct", "molecules": "Ge₂H₈O₈ + H₃O⁺ + 2 H₂O", "free_energy_at_25_C_kJ_per_mol": {"ωB97M-V": 50.3, "PBE0-D3(BJ)": 48.1, "r²SCAN-D4": 40.1, "LC-ωPBE-D3(BJ)": 56.7, "ωB97M-V in C-PCM": 66.8}, "energy_without_thermal_terms_by_ωB97M-V_kJ_per_mol": -43.2, "centre": "Ge6", "centre's_charge": 1.75, "centre's_neighbours": [{"atoms": "Ge6–O5", "group": "O(Ge), which leaves", "length_ang": 1.785, "bond_order": 0.71, "charge": -0.93, "hydrogen_bonds_accepted": 0}, {"atoms": "Ge6–O7", "group": "OH", "length_ang": 1.818, "bond_order": 0.68, "charge": -0.81, "hydrogen_bonds_accepted": 1, "angle_from_the_leaving_atom": 120}, {"atoms": "Ge6–O8", "group": "OH", "length_ang": 1.785, "bond_order": 0.77, "charge": -0.86, "hydrogen_bonds_accepted": 0, "angle_from_the_leaving_atom": 116}, {"atoms": "Ge6–O9", "group": "OH", "length_ang": 1.844, "bond_order": 0.65, "charge": -0.86, "hydrogen_bonds_accepted": 1, "angle_from_the_leaving_atom": 95}, {"atoms": "Ge6–O11", "group": "OH₂", "length_ang": 2.122, "bond_order": 0.33, "charge": -0.69, "hydrogen_bonds_accepted": 0, "angle_from_the_leaving_atom": 87}]}, {"point": "saddle 2", "what": "Between the two ends of its descents, H23 moves from O11 to O5.", "unstable_mode_per_cm": "427i", "that_mode_mostly_changes": ["O11–H23", "O5–H23"], "free_energy_at_25_C_kJ_per_mol": {"ωB97M-V": 42.8, "PBE0-D3(BJ)": 45.8, "r²SCAN-D4": 35.2, "LC-ωPBE-D3(BJ)": 50.1, "ωB97M-V in C-PCM": 46.9}, "energy_without_thermal_terms_by_ωB97M-V_kJ_per_mol": -31.2, "note": "By ωB97M-V, with the thermal terms, it lies under a neighbouring minimum, and so is no barrier from that side.", "centre": "Ge6", "centre's_charge": 1.75, "centre's_neighbours": [{"atoms": "Ge6–O5", "group": "OH(Ge), which leaves", "length_ang": 1.9, "bond_order": 0.51, "charge": -0.83, "hydrogen_bonds_accepted": 0}, {"atoms": "Ge6–O7", "group": "OH", "length_ang": 1.786, "bond_order": 0.74, "charge": -0.85, "hydrogen_bonds_accepted": 0, "angle_from_the_leaving_atom": 89}, {"atoms": "Ge6–O8", "group": "OH", "length_ang": 1.77, "bond_order": 0.79, "charge": -0.88, "hydrogen_bonds_accepted": 0, "angle_from_the_leaving_atom": 99}, {"atoms": "Ge6–O9", "group": "OH", "length_ang": 1.777, "bond_order": 0.78, "charge": -0.86, "hydrogen_bonds_accepted": 0, "angle_from_the_leaving_atom": 92}, {"atoms": "Ge6–O12", "group": "OH₂", "length_ang": 2.146, "bond_order": 0.31, "charge": -0.68, "hydrogen_bonds_accepted": 0, "angle_from_the_leaving_atom": 175}], "other_changing_bonds": [{"atoms": "O5–H23", "length_ang": 1.173, "bond_order": 0.45}, {"atoms": "O11–H23", "length_ang": 1.244, "bond_order": 0.38}]}, {"point": "intermediate 2", "what": "an adduct", "molecules": "Ge₂H₉O₈⁺ + 3 H₂O", "free_energy_at_25_C_kJ_per_mol": {"ωB97M-V": 46.8, "PBE0-D3(BJ)": 51.2, "r²SCAN-D4": 42.2, "LC-ωPBE-D3(BJ)": 55.4, "ωB97M-V in C-PCM": 50.7}, "energy_without_thermal_terms_by_ωB97M-V_kJ_per_mol": -34.5, "centre": "Ge6", "centre's_charge": 1.76, "centre's_neighbours": [{"atoms": "Ge6–O5", "group": "OH(Ge), which leaves", "length_ang": 1.948, "bond_order": 0.46, "charge": -0.8, "hydrogen_bonds_accepted": 0}, {"atoms": "Ge6–O7", "group": "OH", "length_ang": 1.786, "bond_order": 0.74, "charge": -0.85, "hydrogen_bonds_accepted": 0, "angle_from_the_leaving_atom": 87}, {"atoms": "Ge6–O8", "group": "OH", "length_ang": 1.765, "bond_order": 0.8, "charge": -0.88, "hydrogen_bonds_accepted": 0, "angle_from_the_leaving_atom": 97}, {"atoms": "Ge6–O9", "group": "OH", "length_ang": 1.775, "bond_order": 0.78, "charge": -0.86, "hydrogen_bonds_accepted": 0, "angle_from_the_leaving_atom": 94}, {"atoms": "Ge6–O12", "group": "OH₂", "length_ang": 2.08, "bond_order": 0.35, "charge": -0.66, "hydrogen_bonds_accepted": 0, "angle_from_the_leaving_atom": 177}]}, {"point": "saddle 3", "what": "Between the two ends of its descents, H25 moves from O12 to O10.", "unstable_mode_per_cm": "548i", "that_mode_mostly_changes": ["O12–H25", "O10–H25"], "free_energy_at_25_C_kJ_per_mol": {"ωB97M-V": 54.9, "PBE0-D3(BJ)": 51.9, "r²SCAN-D4": 43.5, "LC-ωPBE-D3(BJ)": 58.8, "ωB97M-V in C-PCM": 61.0}, "energy_without_thermal_terms_by_ωB97M-V_kJ_per_mol": -19.5, "centre": "Ge6", "centre's_charge": 1.76, "centre's_neighbours": [{"atoms": "Ge6–O5", "group": "OH(Ge), which leaves", "length_ang": 2.059, "bond_order": 0.36, "charge": -0.77, "hydrogen_bonds_accepted": 0}, {"atoms": "Ge6–O7", "group": "OH", "length_ang": 1.788, "bond_order": 0.73, "charge": -0.83, "hydrogen_bonds_accepted": 1, "angle_from_the_leaving_atom": 84}, {"atoms": "Ge6–O8", "group": "OH", "length_ang": 1.793, "bond_order": 0.72, "charge": -0.83, "hydrogen_bonds_accepted": 1, "angle_from_the_leaving_atom": 86}, {"atoms": "Ge6–O9", "group": "OH", "length_ang": 1.777, "bond_order": 0.78, "charge": -0.86, "hydrogen_bonds_accepted": 0, "angle_from_the_leaving_atom": 85}, {"atoms": "Ge6–O12", "group": "OH", "length_ang": 1.915, "bond_order": 0.53, "charge": -0.75, "hydrogen_bonds_accepted": 1, "angle_from_the_leaving_atom": 177}], "other_changing_bonds": [{"atoms": "O10–H25", "length_ang": 1.205, "bond_order": 0.42}, {"atoms": "O12–H25", "length_ang": 1.21, "bond_order": 0.42}]}, {"point": "intermediate 3", "what": "an adduct", "molecules": "Ge₂H₈O₈ + H₃O⁺ + 2 H₂O", "free_energy_at_25_C_kJ_per_mol": {"ωB97M-V": 50.2, "PBE0-D3(BJ)": 52.9, "r²SCAN-D4": 43.0, "LC-ωPBE-D3(BJ)": 57.4, "ωB97M-V in C-PCM": 57.8}, "energy_without_thermal_terms_by_ωB97M-V_kJ_per_mol": -33.1, "centre": "Ge6", "centre's_charge": 1.75, "centre's_neighbours": [{"atoms": "Ge6–O5", "group": "OH(Ge), which leaves", "length_ang": 2.111, "bond_order": 0.32, "charge": -0.8, "hydrogen_bonds_accepted": 0}, {"atoms": "Ge6–O7", "group": "OH", "length_ang": 1.819, "bond_order": 0.69, "charge": -0.9, "hydrogen_bonds_accepted": 0, "angle_from_the_leaving_atom": 174}, {"atoms": "Ge6–O8", "group": "OH", "length_ang": 1.823, "bond_order": 0.66, "charge": -0.81, "hydrogen_bonds_accepted": 1, "angle_from_the_leaving_atom": 83}, {"atoms": "Ge6–O9", "group": "OH", "length_ang": 1.8, "bond_order": 0.7, "charge": -0.84, "hydrogen_bonds_accepted": 0, "angle_from_the_leaving_atom": 78}, {"atoms": "Ge6–O13", "group": "OH", "length_ang": 1.787, "bond_order": 0.76, "charge": -0.87, "hydrogen_bonds_accepted": 0, "angle_from_the_leaving_atom": 87}]}, {"point": "saddle 4", "what": "Between the two ends of its descents, Ge6–O5 breaks.", "unstable_mode_per_cm": "76i", "that_mode_mostly_changes": ["O5–Ge6"], "free_energy_at_25_C_kJ_per_mol": {"ωB97M-V": 50.2, "PBE0-D3(BJ)": 51.3, "r²SCAN-D4": 45.9, "LC-ωPBE-D3(BJ)": 56.1, "ωB97M-V in C-PCM": 49.5}, "energy_without_thermal_terms_by_ωB97M-V_kJ_per_mol": -26.3, "centre": "Ge6", "centre's_charge": 1.77, "centre's_neighbours": [{"atoms": "Ge6–O5", "group": "OH(Ge), which leaves", "length_ang": 2.38, "bond_order": 0.19, "charge": -0.82, "hydrogen_bonds_accepted": 0}, {"atoms": "Ge6–O7", "group": "OH", "length_ang": 1.8, "bond_order": 0.73, "charge": -0.89, "hydrogen_bonds_accepted": 0, "angle_from_the_leaving_atom": 178}, {"atoms": "Ge6–O8", "group": "OH", "length_ang": 1.808, "bond_order": 0.68, "charge": -0.81, "hydrogen_bonds_accepted": 1, "angle_from_the_leaving_atom": 79}, {"atoms": "Ge6–O9", "group": "OH", "length_ang": 1.786, "bond_order": 0.74, "charge": -0.84, "hydrogen_bonds_accepted": 1, "angle_from_the_leaving_atom": 79}, {"atoms": "Ge6–O13", "group": "OH", "length_ang": 1.776, "bond_order": 0.78, "charge": -0.86, "hydrogen_bonds_accepted": 0, "angle_from_the_leaving_atom": 80}]}, {"point": "the products' complex", "molecules": "2 GeH₄O₄ + H₃O⁺ + 2 H₂O", "energy_without_thermal_terms_by_ωB97M-V_kJ_per_mol": -46.4, "centre": "Ge6", "centre's_charge": 1.8, "centre's_neighbours": [{"atoms": "Ge6–O5", "group": "OH(Ge), which leaves", "length_ang": 3.719, "bond_order": 0, "charge": -0.84, "hydrogen_bonds_accepted": 1}, {"atoms": "Ge6–O7", "group": "OH", "length_ang": 1.771, "bond_order": 0.79, "charge": -0.86, "hydrogen_bonds_accepted": 0}, {"atoms": "Ge6–O8", "group": "OH", "length_ang": 1.759, "bond_order": 0.82, "charge": -0.88, "hydrogen_bonds_accepted": 0}, {"atoms": "Ge6–O9", "group": "OH", "length_ang": 1.784, "bond_order": 0.74, "charge": -0.83, "hydrogen_bonds_accepted": 1}, {"atoms": "Ge6–O11", "group": "OH", "length_ang": 1.786, "bond_order": 0.74, "charge": -0.84, "hydrogen_bonds_accepted": 1}]}], "barrier": {"range_over_the_methods_kJ_per_mol": 20.9, "that_range_as_percent_of_ωB97M-V's_barrier": 38, "by_ωB97M-V_it_runs": "from the separate reactants to saddle 3", "its_parts_by_ωB97M-V_kJ_per_mol": {"energy_in_a_vacuum": -39.2, "the_continuum": 19.8, "zero_point_energy": 8.8, "thermal_enthalpy": -8.3, "minus_T_times_entropy": 73.8}, "the_same_rise_by_the_structures'_B3LYP-D4_kJ_per_mol": 51.5}, "rates": [{"celsius": 25, "barrier_by_ωB97M-V_kJ_per_mol": 54.9, "log10_of_the_rate_per_second_with_1_mol_per_L_of_etchant": {"ωB97M-V": 3.2, "PBE0-D3(BJ)": 3.5, "r²SCAN-D4": 4.8, "LC-ωPBE-D3(BJ)": 2.5, "ωB97M-V in C-PCM": 1.1}, "log10_of_the_dilute_rate_constant_from_the_separate_reactants_by_ωB97M-V_L_per_mol_s": 3.2}, {"celsius": 80, "barrier_by_ωB97M-V_kJ_per_mol": 67.9, "log10_of_the_rate_per_second_with_1_mol_per_L_of_etchant": {"ωB97M-V": 2.8, "PBE0-D3(BJ)": 3.1, "r²SCAN-D4": 4.3, "LC-ωPBE-D3(BJ)": 2.2, "ωB97M-V in C-PCM": 1.0}}, {"celsius": 160, "barrier_by_ωB97M-V_kJ_per_mol": 86.8, "log10_of_the_rate_per_second_with_1_mol_per_L_of_etchant": {"ωB97M-V": 2.5, "PBE0-D3(BJ)": 2.8, "r²SCAN-D4": 3.8, "LC-ωPBE-D3(BJ)": 2.0, "ωB97M-V in C-PCM": 0.9}}], "another_path": {"mechanism": "associative: the centre takes a new group, and the bond breaks afterwards", "points": ["the reactants' complex", "saddle 1", "intermediate 1", "saddle 2", "intermediate 2", {"point": "saddle 5", "what": "Between the two ends of its descents, Ge6–O5 breaks and H25 moves from O12 to O10.", "unstable_mode_per_cm": "459i", "that_mode_mostly_changes": ["O12–H25", "O10–H25"], "free_energy_at_25_C_kJ_per_mol": {"ωB97M-V": 55.4, "PBE0-D3(BJ)": 52.3, "r²SCAN-D4": 44.6, "LC-ωPBE-D3(BJ)": 60.8, "ωB97M-V in C-PCM": 61.6}, "energy_without_thermal_terms_by_ωB97M-V_kJ_per_mol": -23.4, "centre": "Ge6", "centre's_charge": 1.76, "centre's_neighbours": [{"atoms": "Ge6–O5", "group": "OH(Ge), which leaves", "length_ang": 2.173, "bond_order": 0.29, "charge": -0.78, "hydrogen_bonds_accepted": 0}, {"atoms": "Ge6–O7", "group": "OH", "length_ang": 1.781, "bond_order": 0.75, "charge": -0.85, "hydrogen_bonds_accepted": 1, "angle_from_the_leaving_atom": 86}, {"atoms": "Ge6–O8", "group": "OH", "length_ang": 1.792, "bond_order": 0.73, "charge": -0.83, "hydrogen_bonds_accepted": 1, "angle_from_the_leaving_atom": 82}, {"atoms": "Ge6–O9", "group": "OH", "length_ang": 1.772, "bond_order": 0.8, "charge": -0.85, "hydrogen_bonds_accepted": 0, "angle_from_the_leaving_atom": 86}, {"atoms": "Ge6–O12", "group": "OH", "length_ang": 1.89, "bond_order": 0.55, "charge": -0.76, "hydrogen_bonds_accepted": 1, "angle_from_the_leaving_atom": 174}], "other_changing_bonds": [{"atoms": "O10–H25", "length_ang": 1.171, "bond_order": 0.45}, {"atoms": "O12–H25", "length_ang": 1.252, "bond_order": 0.38}]}, "the products' complex"], "barrier_at_25_C_kJ_per_mol": {"ωB97M-V": 55.4, "PBE0-D3(BJ)": 52.3, "r²SCAN-D4": 44.6, "LC-ωPBE-D3(BJ)": 60.8, "ωB97M-V in C-PCM": 66.8}}, "net_reaction": {"about": "That bond's reaction with the neutral reagent, between separate molecules in the continuum with no explicit water, each at 1 mol/L but for water, which is pure. Against eight measured equilibria, ωB97M-V's net reactions are 28 kJ/mol (109%) too favourable for the four in which HF replaces a borate's OH, and 6 (47%) off on average for the rest.", "smiles": "O + [OH][Ge]([OH])([OH])[O][Ge]([OH])([OH])[OH] >> [OH][Ge]([OH])([OH])[OH] + [OH][Ge]([OH])([OH])[OH]", "free_energy_at_25_C_kJ_per_mol": {"ωB97M-V": -7.4, "PBE0-D3(BJ)": -7.2, "r²SCAN-D4": -7.9, "LC-ωPBE-D3(BJ)": -6.9, "CCSD(T)": -6.5, "ωB97M-V in C-PCM": -3.5}, "energy_without_thermal_terms_by_ωB97M-V_kJ_per_mol": 12.1}, "other_saddles_or_held_points": {"about": "These are the structures' own B3LYP-D4 energies, with no thermal terms, above the reactants' complex. None is on the paths above.", "list": [{"between": ["intermediate 1", "an adduct"], "is_a_saddle": true, "energy_kJ_per_mol": 68.4, "changing_bonds_ang": ["O–H 1.19", "O–H 1.23"]}, {"between": ["intermediate 3", "an adduct"], "is_a_saddle": true, "energy_kJ_per_mol": 68.4, "changing_bonds_ang": ["O–H 1.24", "O–H 1.18"]}]}, "starts_in_the_search": 10086, "series": ["Ge–OGe(OH)₃, with OH or F on the centre, in which what changes is the number of F groups on the centre", "Ge(OH)₃ bound to a bridge or a halogen, in which what changes is the group that leaves", "M(OH)₃–OM(OH)₃, in which what changes is the element M", "Ge(OH)₃–OGe(OH)₃ with each etchant"], "structures_ang": {"the separate cluster": ["O -1.713 0.677 0.645", "Ge -0.489 -0.357 1.429", "O 0.066 0.239 2.997", "O -1.063 -1.975 1.843", "O 0.837 -0.387 0.258", "Ge 0.955 0.186 -1.424", "O 2.352 1.255 -1.607", "O -0.570 0.955 -1.904", "O 1.410 -1.136 -2.508", "H -2.595 0.633 1.051", "H 0.411 1.146 2.950", "H -1.401 -2.460 1.071", "H 2.268 2.072 -1.087", "H -1.192 0.974 -1.143", "H 0.725 -1.821 -2.571"], "the reactants' complex": ["O 2.744 -1.147 -2.231", "Ge 1.773 -0.293 -1.028", "O 2.690 0.880 -0.044", "O 1.090 -1.600 -0.050", "O 0.573 0.718 -1.836", "Ge -1.139 1.107 -1.585", "O -1.554 2.499 -2.590", "O -1.450 1.396 0.150", "O -2.215 -0.158 -2.168", "O -1.498 -2.313 -0.573", "O -2.033 -0.781 1.427", "O 0.327 -0.698 2.442", "O 0.742 1.863 1.651", "H 3.085 -0.564 -2.930", "H 3.439 0.477 0.426", "H 0.905 -1.324 0.883", "H -1.116 3.317 -2.300", "H -0.639 1.671 0.662", "H -2.044 -1.011 -1.702", "H -1.709 -3.257 -0.635", "H 0.887 2.689 2.136", "H -0.515 -2.234 -0.500", "H -1.932 -1.482 0.689", "H -1.936 0.110 0.938", "H 0.611 -1.003 3.317", "H 0.532 0.269 2.382", "H -1.166 -0.835 1.963", "H 1.548 1.704 1.108"], "saddle 1": ["O -2.004 0.217 1.415", "Ge -0.436 0.561 2.181", "O -0.537 0.555 3.943", "O 0.008 2.215 1.707", "O 0.767 -0.615 1.640", "Ge 1.062 -1.453 0.104", "O 2.323 -0.463 -0.662", "O -0.527 -1.379 -0.730", "O 1.611 -3.088 0.491", "O 1.131 2.089 -0.865", "O -2.908 2.008 -0.474", "O 1.348 -2.677 -2.341", "O -0.955 1.031 -1.811", "H -1.920 -0.491 0.748", "H -0.725 -0.328 4.306", "H 0.578 2.655 2.360", "H 2.590 -0.842 -1.517", "H -0.529 -2.011 -1.472", "H 1.346 -3.347 1.390", "H -0.093 1.520 -1.469", "H 1.710 1.296 -0.809", "H 0.839 2.249 0.061", "H -2.702 1.513 0.353", "H -2.786 2.946 -0.256", "H 1.543 -2.249 -3.189", "H 1.893 -3.479 -2.331", "H -1.755 1.467 -1.330", "H -0.872 0.100 -1.445"], "intermediate 1": ["O -3.130 -0.269 -1.404", "Ge -1.370 -0.308 -1.228", "O -0.964 -1.839 -0.419", "O -0.510 -0.266 -2.789", "O -0.768 1.098 -0.367", "Ge 0.238 1.360 1.084", "O 1.378 0.058 1.643", "O 0.553 3.065 1.507", "O -1.115 0.984 2.279", "O -1.847 -1.637 2.060", "O 1.851 1.728 -0.245", "O 2.126 -0.270 -2.059", "O 1.615 -1.840 -0.081", "H -3.455 0.566 -1.780", "H 0.618 -1.987 -0.232", "H -0.856 -0.905 -3.435", "H 1.016 -0.362 2.441", "H -0.105 3.374 2.151", "H -0.871 1.194 3.194", "H -1.337 -1.851 0.519", "H -1.647 -0.676 2.207", "H -2.810 -1.715 2.138", "H 1.998 1.025 -0.934", "H 1.723 2.556 -0.736", "H 1.273 -0.277 -2.557", "H 2.846 -0.346 -2.703", "H 1.623 -1.128 0.656", "H 1.927 -1.333 -0.909"], "saddle 2": ["O -0.129 3.075 0.290", "Ge -0.330 1.753 -0.846", "O -2.009 1.159 -0.743", "O 0.122 2.414 -2.416", "O 0.764 0.402 -0.351", "Ge 0.583 -1.389 -0.958", "O -0.338 -0.775 -2.361", "O -0.243 -2.077 0.448", "O 2.346 -1.581 -1.064", "O -1.824 -0.186 1.722", "O 1.920 0.726 1.745", "O 0.311 -3.344 -1.798", "O -0.264 1.805 2.741", "H -0.209 2.762 1.225", "H -2.159 0.448 -1.392", "H 0.055 1.752 -3.125", "H -0.808 -1.469 -2.850", "H -0.761 -1.397 0.946", "H 2.614 -2.490 -1.272", "H 0.428 -4.079 -1.170", "H -2.618 -0.542 2.149", "H -0.918 1.088 2.541", "H 1.364 0.562 0.643", "H 2.643 1.370 1.652", "H 0.850 -3.564 -2.578", "H -2.133 0.267 0.907", "H 1.206 1.171 2.289", "H -0.465 2.138 3.628"], "intermediate 2": ["O 0.428 2.244 -2.501", "Ge -0.141 1.701 -0.926", "O 0.156 3.022 0.179", "O -1.850 1.209 -0.870", "O 0.822 0.252 -0.378", "Ge 0.459 -1.598 -0.865", "O -0.508 -0.950 -2.219", "O -0.337 -2.070 0.638", "O 2.170 -2.014 -1.093", "O -1.831 0.005 1.692", "O 2.033 0.561 1.784", "O 0.139 -3.564 -1.466", "O -0.134 1.915 2.651", "H 0.263 1.590 -3.202", "H 0.030 2.742 1.124", "H -1.965 0.422 -1.438", "H -0.933 -1.631 -2.764", "H -0.829 -1.320 1.056", "H 2.731 -1.224 -1.026", "H 0.495 -3.812 -2.337", "H -2.093 0.432 0.847", "H -0.835 1.240 2.469", "H 1.372 0.388 0.520", "H 2.813 1.130 1.688", "H -0.787 -3.864 -1.447", "H -2.657 -0.263 2.124", "H 1.365 1.099 2.281", "H -0.374 2.357 3.480"], "saddle 3": ["O -0.431 -1.263 -2.827", "Ge -1.066 0.375 -2.718", "O -2.279 0.745 -3.937", "O 0.100 1.674 -2.860", "O -1.858 0.420 -1.053", "Ge -1.253 -0.260 0.794", "O -0.432 -1.541 -0.146", "O -0.461 1.337 0.982", "O -2.990 -0.425 1.130", "O 1.776 -0.901 2.765", "O 1.686 1.557 -0.677", "O -0.624 -0.842 2.506", "O 2.771 -0.743 0.375", "H -0.321 -1.598 -1.903", "H -2.934 0.036 -4.052", "H 0.751 1.663 -2.106", "H 0.210 -2.034 0.390", "H -0.170 1.474 1.899", "H -3.150 -0.612 2.070", "H 2.199 -0.814 1.841", "H -2.535 1.116 -0.971", "H 2.070 -0.135 3.286", "H 0.940 1.591 -0.026", "H 2.214 2.354 -0.518", "H 0.577 -0.871 2.651", "H -0.993 -1.690 2.805", "H 2.464 0.094 -0.055", "H 3.739 -0.707 0.355"], "intermediate 3": ["O -0.404 -2.703 -0.686", "Ge 0.637 -1.315 -1.060", "O 1.833 -1.462 0.259", "O 1.265 -1.482 -2.698", "O -0.342 0.180 -0.873", "Ge 0.628 2.030 -0.571", "O 1.639 3.526 -0.347", "O 0.133 1.763 1.163", "O 1.956 1.017 -1.241", "O -2.663 -0.008 0.225", "O -1.573 -2.013 1.768", "O 0.443 -0.499 2.306", "O -0.622 2.739 -1.633", "H -1.078 -2.873 -1.365", "H 2.553 -0.820 0.126", "H 1.752 -0.679 -2.955", "H 1.103 4.299 -0.108", "H 0.266 0.427 1.882", "H 2.814 1.471 -1.246", "H -3.350 -0.321 -0.384", "H -2.525 -0.741 0.865", "H 0.464 2.486 1.723", "H -1.876 -2.686 2.397", "H -1.228 -2.488 0.977", "H 1.103 -0.923 1.679", "H -0.400 -1.071 2.196", "H -1.274 0.076 -0.459", "H -1.253 2.069 -1.941"], "saddle 4": ["O 1.037 -0.542 -3.245", "Ge 0.106 -1.105 -1.861", "O -1.165 -2.121 -2.549", "O 1.088 -2.000 -0.657", "O -0.473 0.308 -0.959", "Ge 0.822 2.222 -0.391", "O 1.834 3.659 -0.002", "O 0.581 1.467 1.233", "O 1.965 1.326 -1.431", "O -2.409 -0.145 0.736", "O -1.318 -1.820 2.697", "O 0.960 -1.019 1.729", "O -0.605 2.998 -1.110", "H 1.558 0.229 -2.928", "H -1.634 -2.645 -1.878", "H 1.286 -2.925 -0.881", "H 1.312 4.394 0.357", "H 0.825 -0.021 1.529", "H 2.783 1.835 -1.561", "H -2.124 -0.774 1.436", "H -3.176 -0.559 0.313", "H 0.998 2.015 1.920", "H -1.484 -1.598 3.628", "H -1.470 -2.778 2.627", "H 1.050 -1.480 0.829", "H 0.100 -1.357 2.149", "H -1.217 0.111 -0.303", "H -1.228 2.325 -1.429"], "the products' complex": ["O 1.043 -0.868 2.159", "Ge -0.202 -1.898 1.385", "O -1.834 -1.208 1.522", "O -0.266 -3.510 2.107", "O 0.122 -1.852 -0.345", "Ge -1.808 1.169 -1.337", "O -3.395 1.648 -1.961", "O -1.628 -0.483 -1.912", "O -1.670 1.297 0.437", "O 1.942 1.744 -0.802", "O -0.530 2.291 -1.882", "O 2.538 -0.946 -1.112", "O 0.752 1.636 1.382", "H 1.127 -1.016 3.117", "H -2.243 -1.329 2.395", "H 0.605 -3.940 2.146", "H -3.589 2.589 -1.818", "H -0.981 -0.997 -1.362", "H -1.887 0.436 0.879", "H 2.195 0.811 -0.997", "H 1.326 1.700 0.485", "H 1.045 -1.565 -0.587", "H 1.145 1.928 -1.354", "H -0.597 2.510 -2.827", "H 3.279 -1.208 -0.540", "H 2.786 -1.250 -2.000", "H 0.933 0.723 1.765", "H -0.207 1.590 1.059"], "saddle 5": ["O 0.262 -1.141 -2.930", "Ge -0.466 0.456 -2.808", "O -1.378 0.692 -4.298", "O 0.616 1.821 -2.561", "O -1.595 0.312 -1.378", "Ge -1.239 -0.647 0.539", "O 0.157 -1.426 -0.244", "O -1.075 1.052 1.085", "O -2.806 -1.439 0.299", "O 1.162 -0.899 3.224", "O 1.288 2.012 0.065", "O -1.027 -1.333 2.287", "O 2.347 -0.313 0.971", "H 0.351 -1.479 -2.004", "H -1.557 1.629 -4.486", "H 0.902 1.916 -1.612", "H 1.011 -1.136 0.166", "H -1.100 1.109 2.055", "H -3.149 -1.283 -0.596", "H 1.547 -1.692 3.636", "H -2.208 1.063 -1.294", "H 1.728 -0.676 2.416", "H 0.417 1.816 0.487", "H 1.552 2.889 0.382", "H 0.097 -1.152 2.806", "H -1.266 -2.272 2.361", "H 3.280 -0.488 0.774", "H 2.148 0.607 0.658"]}, "run_times": ["search by a learned potential (OrbMol-v2) plus a model of solvation (28 atoms): 895 s on 32 vCPUs (AMD EPYC).", "convergence of saddles, with the descents to their ends, by B3LYP-D4 in C-PCM water, in PySCF, 7 runs (28 atoms): 668 to 2,137 s each on 16 vCPUs (AMD EPYC).", "relaxation of the lowest candidates by B3LYP-D4 in C-PCM water, in PySCF, 5 runs (28 atoms): 496 to 598 s each on 16 vCPUs (AMD EPYC, Intel Xeon).", "vibrations by B3LYP-D4 in C-PCM water, in PySCF, 10 runs (28 atoms): 675 to 979 s each on 32 vCPUs (AMD EPYC, Intel Xeon).", "search by a learned potential (OrbMol-v2) plus a model of solvation, 2 runs (13 to 15 atoms): 130 to 310 s each on 16 vCPUs (AMD EPYC).", "relaxation of the lowest candidates by B3LYP-D4 in C-PCM water, in PySCF (15 atoms): 366 s on 8 vCPUs (Intel Xeon).", "vibrations by B3LYP-D4 in C-PCM water, in PySCF (15 atoms): 256 s on 16 vCPUs (AMD EPYC).", "relaxation of the lowest candidates by B3LYP-D4 in C-PCM water, in PySCF, 3 runs (3 to 13 atoms): 17 to 107 s each on 4 vCPUs (AMD EPYC, Intel Xeon).", "vibrations by B3LYP-D4 in C-PCM water, in PySCF, 3 runs (3 to 13 atoms): 7 to 149 s each on 4 vCPUs (AMD EPYC, Intel Xeon).", "search by a learned potential (OrbMol-v2) plus a model of solvation, 2 runs (3 to 9 atoms): 10 to 198 s each on 4 vCPUs (AMD EPYC, Intel Xeon).", "def2-TZVPD single points in PySCF, in four functionals in SMD water, and in ωB97M-V also in C-PCM and a vacuum, 10 runs (28 atoms): 693 to 1,284 s each on 8 vCPUs (AMD EPYC).", "def2-TZVPD single points in PySCF, in four functionals in SMD water, and in ωB97M-V also in C-PCM and a vacuum, 4 runs (3 to 15 atoms): 18 to 336 s each on 4 vCPUs (AMD EPYC)."]}